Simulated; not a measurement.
{"property": "cleavage", "host": "NiGa", "host_structure": "B2", "plane": "(1 1 0)", "series": ["The cleavage of B2 NiGa", "The cleavage of B2 crystals on (1 1 0)"], "definition": "The work of separation is the energy to part the crystal at a cut, per unit area, and so is the sum of the two new faces' energies. The rigid one moves the two sides apart with no atom relaxed, and the traction is its slope with the opening. The cut is the one with the lowest relaxed work that was found in the plane's own cell, and the lowest work also counts any wider cell that was searched. Griffith's toughness is the stress intensity at which a sharp mode-I crack on this plane releases the lowest work, by anisotropic elasticity in plane strain. It is given as a range over the directions of the crack's front. It leaves out lattice trapping and plastic flow, so a ductile metal's real toughness is far higher. The z axis is the plane's normal, so a slab's upper face is (1 1 0).", "method": "r²SCAN in VASP 6.6.1 (a patched build), on 16 atoms that are 16.3 Å thick, in a cell of 2.88 × 4.07 Å, with about 12.5 Å of vacuum once they're apart. The learned potential PET-MAD ranked 2 cuts of the plane's own cell, and searched the lowest for other forms, in 34 relaxations from shakes and bursts of heat. It searched 3 doubled cells and the 2×2 one likewise, for reconstructions and stepped cuts, in 544 more. r²SCAN then relaxed the starts that are listed, and every value and structure here is DFT's. No atom was added or removed, and a reconstruction of a longer period would be missed. Proposed forms in which a layer peels off were left out, since in a metastable crystal they begin another phase. So were clean faces on which the search's heat or hard shakes had put an atom on another element's site, or sunk one metal below another, which takes diffusion. The slab's middle, with 4 of its atoms, was held as in the crystal. The rest was relaxed on 64 k-points, and the energy is on 180 k-points, with Methfessel–Paxton smearing of 0.2 eV and, where its faces differ, a dipole correction. A relaxation had that only if the slab has a gap and its two vacuum levels differ by over 1 eV. The closed cell has the same points in the plane, and its cut was opened by lengthening its third vector, with fewer points along that as it opens, which can move the curve's tail by up to 3% of the work. All values are from plane waves to 600 eV and the PAW datasets Ni_sv_GW and Ga_h. Stresses were corrected for the basis's Pulay stress. Moments, parallel on each face, were tried on any d elements among the atoms that lose bonds. A magnetic state is given if it's over 4 meV lower, so where moments are just setting in, a traction can be too high by a few per cent of the peak. PBEsol, RPBE and r²SCAN+rVV10 repeated the key energies, and the traction at r²SCAN's peak, as single points on its structures, strained to their own lattices, but for r²SCAN+rVV10, which is on r²SCAN's. The other functionals had the starting moments of r²SCAN's magnetic states, and tried no others. Bader's charges are from critic2. Neighbours are listed out to 3.04 Å, or to 1.22 times the nearest one's distance if that is more, and gaps are those on the k-mesh. There is no spin–orbit coupling, zero-point motion or temperature.", "known_errors": "The main method missed its check against published measurements, most of them taken from abstracts or at second hand: Griffith's toughness was off by 64% (1.3 MPa√m) at the median of 12 measured planes of metallic crystals, and too low in 9, as plastic flow adds to the real one, and the order was right in 60% of the pairs whose measurements differ by over 30%. The plane of lowest toughness was one that is seen to cleave most readily in 36 of 47 crystals. In a sample of planes, a finer k-mesh or a thicker slab moved the work by under 1%, but by 3% where a face reconstructs deeply. Single points in a second code, our DFT code, on the same structures gave most works within 2%, and all within about 4%. With dispersion a slab still attracts its images: twice the vacuum raised such functionals' works by up to 0.013 J/m², which is 3% of a layered crystal's. A harder search of the wider cells was then added wherever a wider form competes, except in metallic elements, but such a plane may have a still lower one. The traction is that of the cut of the lowest rigid work, and on the learned potential another cut's peak is over 10% lower in 4% of planes.", "rigid_work_of_separation_J_per_m2": {"r2SCAN": 2.7, "PBEsol": 2.85, "RPBE": 1.959, "r2SCAN+rVV10": 3.28}, "relaxed_work_of_separation_J_per_m2": {"r2SCAN": 2.42, "PBEsol": 2.57, "RPBE": 1.703, "r2SCAN+rVV10": 3.01}, "agreement_on_the_lowest_work": "The methods span 1.31 J/m², or 54% of their mean size.", "peak_traction_GPa": {"r2SCAN": 20.6, "PBEsol": 20.7, "RPBE": 15.8, "r2SCAN+rVV10": 22.2}, "agreement_on_the_traction": "The methods span 6.4 GPa, or 32% of their mean size.", "opening_at_the_peak_r2SCAN_ang": 0.45, "Griffith_toughness_r2SCAN_MPa_sqrt_m": [0.56, 0.69], "stiffness_along_the_normal_r2SCAN_GPa": 282, "cut": {"bonds_broken_in_the_cell": "4 Ni–Ga of 2.49 Å, 2 Ni–Ni of 2.88 Å, 2 Ga–Ga of 2.88 Å", "outermost_atoms": "1 Ni + 1 Ga on both faces", "gap_between_its_atomic_planes_ang": 2.03, "bonds_broken_per_nm2": 68.3, "rigid_work_per_broken_bond_r2SCAN_eV": 0.25}, "perfect_crystal_r2SCAN": {"space_group": "Pm-3m (221)", "conventional_cell_to_which_the_indices_refer": {"a_ang": 2.878}, "atoms": [{"element": "Ni", "neighbours_ang": "8 Ga at 2.492, 6 Ni at 2.878", "bader_charge_e": -0.35}, {"element": "Ga", "neighbours_ang": "8 Ni at 2.492, 6 Ga at 2.878", "bader_charge_e": 0.35}]}, "rigid_opening_r2SCAN": {"columns": ["opening_ang", "energy_J_per_m2", "traction_GPa"], "rows": ["0 | 0.0 | 0.02", "0.15 | 0.105 | 12.9", "0.3 | 0.351 | 19.0", "0.45 | 0.65 | 20.6", "0.6 | 0.956 | 19.9", "0.8 | 1.332 | 17.5", "1.05 | 1.719 | 14.2", "1.4 | 2.127 | 8.93", "1.9 | 2.414 | 3.76", "2.6 | 2.584 | 1.54", "3.6 | 2.666 | 0.47", "apart | 2.697 | –"]}, "starts_on_the_coarser_mesh_r2SCAN": [{"start": "the rigid cut", "work_J_per_m2": 2.42, "ended": "as the one given"}, {"start": "a shake of the best", "work_J_per_m2": 2.42}], "relaxed_slab_r2SCAN": {"work_function_eV": 4.81, "outermost_atoms_of_either_face": [{"element": "Ga", "depth_ang": 0.0, "moved_outwards_ang": 0.15, "moved_sideways_ang": 0.0, "neighbours_ang": "4 Ni at 2.505, 2 Ni at 2.652, 2 Ga at 2.878, 2 Ga at 2.976", "bader_charge_e": 0.25}, {"element": "Ni", "depth_ang": 0.25, "moved_outwards_ang": -0.1, "moved_sideways_ang": 0.0, "neighbours_ang": "2 Ga at 2.401, 4 Ga at 2.505, 2 Ni at 2.839, 2 Ni at 2.878", "bader_charge_e": -0.29}, {"element": "Ga", "depth_ang": 2.17, "moved_outwards_ang": 0.01, "moved_sideways_ang": 0.0, "neighbours_ang": "2 Ni at 2.401, 6 Ni at 2.493, 2 Ga at 2.878, 2 Ga at 2.894, 2 Ga at 2.976", "bader_charge_e": 0.36}, {"element": "Ni", "depth_ang": 2.23, "moved_outwards_ang": -0.05, "moved_sideways_ang": 0.0, "neighbours_ang": "2 Ga at 2.465, 4 Ga at 2.493, 2 Ga at 2.652, 4 Ni at 2.839, 2 Ni at 2.878", "bader_charge_e": -0.33}], "structure": {"cell_ang": [[2.878, 0.0, 0.0], [0.0, 4.07, 0.0], [0.0, 0.0, 26.7]], "atoms_ang": ["Ni 0.000 4.070 6.351", "Ga -1.439 2.035 6.102", "Ni 0.000 6.105 8.330", "Ga -1.439 4.070 8.274", "Ni 0.000 8.140 10.309", "Ga -1.439 6.105 10.332", "Ni 0.000 10.175 12.355", "Ga -1.439 8.140 12.355", "Ni 0.000 12.209 14.390", "Ga -1.439 10.175 14.390", "Ni 0.000 14.244 16.435", "Ga -1.439 12.209 16.413", "Ni 0.000 16.279 18.414", "Ga -1.439 14.244 18.471", "Ni 0.000 18.314 20.393", "Ga -1.439 16.279 20.642"]}}, "run_times": ["r²SCAN relaxation of the crystal, in VASP (2 atoms): 361 s on 16 vCPUs (AMD EPYC).", "a search of cuts and their faces on the learned potential PET-MAD (16 atoms): 94 s on 16 vCPUs (AMD EPYC).", "r²SCAN relaxation of a slab, in VASP (16 atoms): 3,417 s on 16 vCPUs (Intel Xeon).", "r²SCAN trial of moments, in VASP (16 atoms): 2,366 s on 16 vCPUs (AMD EPYC).", "r²SCAN relaxation of a slab, from a shake, in VASP (16 atoms): 12,328 s on 16 vCPUs (AMD EPYC).", "r²SCAN single point of the closed cell, in VASP (16 atoms): 2,239 s on 16 vCPUs (AMD EPYC).", "r²SCAN single point of a slab, in VASP, 2 runs (16 atoms): 2,873 to 6,822 s each on 16 vCPUs (AMD EPYC).", "r²SCAN single point of a partly opened cut, in VASP, 10 runs (16 atoms): 2,431 to 6,102 s each on 16 vCPUs (AMD EPYC).", "PBEsol relaxation of the crystal, in VASP (2 atoms): 31 s on 16 vCPUs (AMD EPYC).", "PBEsol single point of the closed cell, in VASP (16 atoms): 433 s on 16 vCPUs (Intel Xeon).", "PBEsol single point of a slab, in VASP, 2 runs (16 atoms): 673 to 704 s each on 16 vCPUs (AMD EPYC).", "PBEsol single point of a partly opened cut, in VASP (16 atoms): 516 s on 16 vCPUs (AMD EPYC).", "RPBE relaxation of the crystal, in VASP (2 atoms): 32 s on 16 vCPUs (AMD EPYC).", "RPBE single point of the closed cell, in VASP (16 atoms): 827 s on 16 vCPUs (Intel Xeon).", "RPBE single point of a slab, in VASP, 2 runs (16 atoms): 737 to 989 s each on 16 vCPUs (AMD EPYC).", "RPBE single point of a partly opened cut, in VASP (16 atoms): 943 s on 16 vCPUs (Intel Xeon).", "r²SCAN+rVV10 single point of the closed cell, in VASP (16 atoms): 1,548 s on 16 vCPUs (AMD EPYC).", "r²SCAN+rVV10 single point of a slab, in VASP, 2 runs (16 atoms): 2,303 to 2,323 s each on 16 vCPUs (AMD EPYC).", "r²SCAN+rVV10 single point of a partly opened cut, in VASP (16 atoms): 2,039 s on 16 vCPUs (Intel Xeon).", "a search of faces in a wider cell on the learned potential PET-MAD, 4 runs (32 to 64 atoms): 340 to 1,176 s each on 16 vCPUs (AMD EPYC).", "r²SCAN phonons and stiffness of the unstrained crystal, in VASP (32 atoms): 17,707 s on 32 vCPUs (AMD EPYC)."]}